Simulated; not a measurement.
{"formula": "FeCoGe4", "space_group": "I4/mcm", "property": "magnetocrystalline anisotropy and orbital moments", "method": {"name": "r²SCAN with spin–orbit coupling, in the projected form, by second variation, summed by tetrahedra, without the spins' canting", "program": "dft", "known_error": "On 20 ferromagnetic metals in our tests, given their measured structures and orders, it had the measured easy direction for 16 and the anisotropy constant within a factor of two for 10, but another order can reverse its sign. r²SCAN has no unique form for spins that can tilt. On 60 random magnets with small cells, in the DFT code but with smearing, older PAW data and coarser k-meshes, the spin–orbit part in its multicollinear form, which we trust less, differed from the projected form's by a median of 21%, and had the other sign for 6."}, "notes": ["The anisotropy is for 0 K, and includes the dipolar energy. We haven't tested the orbital moments against measurements.", "The remaining notes are on the crystal's structure and ground state.", "r²SCAN puts the magnetic metals Cr, Fe and Co too low in energy beside many of their compounds, so one that has been made can seem unstable, most of all where that element is among its competing phases.", "r²SCAN can give a metal moments that are too large, or that the real one lacks, and can choose the wrong order."], "structure": {"cell": {"a": 5.775, "c": 10.34}, "sites": [["Fe", "4c", 0, 0, 0], ["Co", "4a", 0, 0, 0.25], ["Ge", "16l", 0.1566, 0.6566, 0.1324]], "relaxed_in": "r²SCAN", "starting_structure": "a calculated one from the Alexandria database"}, "values": {"anisotropy_constant_MJ_per_m3": 1.15, "anisotropy_energy_meV_per_magnetic_atom": 0.62, "easy_axis": "c", "direction_is_clear_of_the_k_point_error": true, "orbital_moments_μB": {"spins along c": {"Fe": 0.086}, "spins along a": {"Fe": 0.055}}}, "ground_state": {"method": "r²SCAN", "program": "dft", "energy_above_hull_meV_per_atom": 201, "magnetic_order": "antiferromagnetic"}, "notes_on_the_results": {"notes": ["In the calculated order, spins are opposed in all of the Fe–Fe pairs at 4.08 Å and in all at 5.17 Å. The real crystal's pattern can be another.", "Spin–orbit coupling is added to the collinear state by second variation. In r²SCAN the spin moments within atomic spheres are Fe ±2.43 μB.", "The easy axis is c. Spins at right angles to it, along a, cost 0.62 meV per magnetic atom more, so K = 1.15 MJ/m³, to within about 0.03 from the k-points and how they are summed.", "In meV per magnetic atom, the energy along a less that along c is made of +0.58 from spin–orbit coupling in second variation with smearing, +0.03 from removing the smearing and +0.01 from the dipolar fields between the atoms (without a sample's shape). Half the change in each element's spin–orbit energy is Fe +0.45, Co +0.22, Ge −0.10. That splits what two elements cause together equally between them, and would add up to the first part if second order were exact.", "Orbital moments are means over a site's atoms, projected on orthogonalised (Löwdin) atomic orbitals, in second variation, and positive where parallel to the atom's spin.", "The dipolar part is summed over the spin density of the run without spin–orbit coupling. It leaves out each atom's field on itself, taking an atom to be all the points that lie nearest to it.", "In its projected form, r²SCAN sees the spin density only along the direction that is being tested, so a tilt of the spins away from that direction has no exchange field. Symmetry lets the spins cant when they lie along some of these directions. The projected form leaves out the energy of that canting, which can exceed the whole anisotropy, and reverse its sign.", "The finest k-mesh has 1,960 points. The directions' energies are summed on it by tetrahedra, which have no smearing but converge more slowly with the k-mesh. The density, the spin and orbital moments and the elements' shares have a Gaussian smearing of 0.1 eV. The PAW data and the cutoff, of 561 eV, are the defaults of the DFT code."]}, "run_times": {"this_property": ["r²SCAN single point (12 atoms, 245 k-points, spin-polarised): 20 s on 4 vCPUs (Intel Xeon).", "NumPy and SciPy, dipolar sum over the spin density: 5 s on 4 vCPUs (Intel Xeon).", "r²SCAN single point with force-theorem magnetic anisotropy, continued from the converged state (12 atoms, 245 k-points, 1,960-point k-mesh for the non-self-consistent bands, spin-polarised): 3.6 min on 4 vCPUs (Intel Xeon).", "Together these used 16 vCPU-minutes."]}}